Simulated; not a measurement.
{"formula": "Ag6ZnGa", "space_group": "P-1", "property": "plasma frequency and Fermi velocity", "method": {"name": "r²SCAN", "program": "The DFT code and BoltzTraP2 26.3.1", "known_error": "In our tests on 28 metals, its plasma frequencies missed the measured ones by 13% in the median and were mostly too high, most of all in the magnets Fe and FeSn, at 1.7 and 2.6 times the measured."}, "notes": ["BoltzTraP2 interpolated the bands from 5836 irreducible k-points. The sums over the Fermi surface are at 300 K, without spin–orbit coupling. The plasma frequency is Drude's, unscreened. All electrons are taken to have one mean free path λ, which isn't calculated. Correlations that make electrons heavier are left out.", "The remaining notes are on the crystal's structure and ground state.", "The crystal's structure is within 0.1 Å of space group R-3."], "values": {"plasma_frequency_eV": 6.88, "rms_fermi_velocity_1e5_m_per_s": 9.57, "resistivity_times_mean_free_path_1e-16_ohm_m2": 10.8, "lowest_plasma_frequency_eV": 5.99, "highest_plasma_frequency_eV": 7.29, "resistivity_times_mean_free_path_along_best_axis_1e-16_ohm_m2": 9.7, "resistivity_times_mean_free_path_along_worst_axis_1e-16_ohm_m2": 13.9}, "structure": {"cell": {"a": 5.193, "b": 5.234, "c": 5.209, "alpha": 92.95, "beta": 92.95, "gamma": 92.85}, "sites": [["Ag", "2i", 0.0624, 0.7509, 0.4367], ["Ag", "2i", 0.249, 0.5656, 0.9359], ["Ag", "2i", 0.4366, 0.0643, 0.7509], ["Zn", "1a", 0, 0, 0], ["Ga", "1h", 0.5, 0.5, 0.5]], "relaxed_in": "r²SCAN", "starting_structure": "a calculated one from the Alexandria database"}, "ground_state": {"method": "r²SCAN", "program": "dft", "energy_above_hull_meV_per_atom": 83, "magnetic_order": "none"}, "notes_on_the_results": {"notes": ["The plasma frequency is 5.99 eV along [111] and 7.29 across that direction, with a root mean square of 6.88. On their own k-mesh, these sums have 0.35 states per eV and atom at the Fermi level.", "The resistivity times λ is 9.70 × 10⁻¹⁶ Ω m² at 21° from [1−10], 9.73 at 10° from [01−1] and 13.9 at 2° from [111], with a harmonic mean of 10.8."]}, "run_times": {"this_property": ["r²SCAN single point with band energies, 13 runs (8 atoms, 360 k-points): from 17 s to 43 s (both of those: bands at 1,054 k-points) on 16 vCPUs, summing to 5.8 min.", "BoltzTraP2, band interpolation and Boltzmann transport, 3 runs (8 atoms): from 8 s (4 bands, 271 irreducible k-points) to 23 s (5 bands, 2,108 irreducible k-points) on 4 vCPUs (AMD EPYC), summing to 41 s.", "BoltzTraP2, band interpolation and Boltzmann transport (8 atoms, 5 bands, 5,836 irreducible k-points): 68 s on 32 vCPUs (AMD EPYC).", "Together these used 2.2 vCPU-hours."]}}